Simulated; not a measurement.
{"formula": "Ba2Cu2In", "space_group": "C2/c", "property": "orbital make-up of the electronic states", "method": {"name": "r²SCAN, with Löwdin's projections of the states", "program": "our DFT code", "known_error": "In our tests on 61 crystals, our DFT code and VASP agreed within 0.05 eV on a centre and 1 point on a share nine times in ten, but another choice of orbitals often changes a share by 10 to 60% of itself, and typically moves a centre by 0.1 eV, or by 0.3 for an early metal's d and 0.7 for a metal's p."}, "notes": ["Our DFT code projects the states on free atoms' orbitals, made orthogonal by Löwdin's method, and our own script averages over energy, so counts and shares are approximate.", "A shell's centre is the mean energy of the middle 80% of its filled states, over all its element's atoms, and its marks are the means around their 10% and 90% points. Its count includes its share of the bonds, so a formally empty shell has one too.", "Energies are from the Fermi level, and states are counted down to −12 eV, or −17 for Ba 5p, In 5s and In 5p. A shell may have gaps between its marks, so its centre is a mean and needn't be a level. Weight in a distant band can pull a mark far out, and the centre too.", "Densities of states are of both spins, and are converged to about 5%, except beside narrow peaks and in dips. Those at the Fermi level are averaged over about 0.1 eV, so beside a steep edge they take in its tail.", "The rest of the states lies in shells that aren't named, such as most elements' outer s, or in no orbital, as between the atoms. Most metals' empty p shells aren't projected on, so their neighbours' counts and shares take in part of that weight.", "The empty d shell of Ba is projected on for the shares, and not for the counts.", "The d shell of Ba is wide enough to take in part of the neighbours' states, so its weight at the Fermi level can be too high.", "These states are calculated without spin–orbit coupling, which would split Ba 5p and In 5p."], "structure": {"cell": {"a": 10.688, "b": 6.264, "c": 8.723, "beta": 104.41}, "sites": [["Ba", "8f", 0.1463, 0.1503, 0.1439], ["Cu", "8f", 0.1467, 0.3556, 0.4959], ["In", "4e", 0, 0.6287, 0.25]], "relaxed_in": "r²SCAN", "starting_structure": "a calculated one from the Alexandria database"}, "values": {"filled_shells": {"Ba 5p": {"electrons_per_atom": 6.0, "centre_eV": -13.99, "lower_mark_eV": -14.4, "upper_mark_eV": -13.7}, "Cu 3d": {"electrons_per_atom": 9.8, "centre_eV": -2.77, "lower_mark_eV": -3.1, "upper_mark_eV": -2.3}, "In 5s": {"electrons_per_atom": 1.6, "centre_eV": -5.21, "lower_mark_eV": -6.2, "upper_mark_eV": -2.0}, "In 5p": {"electrons_per_atom": 3.1, "centre_eV": -1.45, "lower_mark_eV": -5.0, "upper_mark_eV": -0.2}}, "states_at_the_fermi_level_per_eV_per_atom": 0.65, "mean_states_per_eV_per_atom_in_ranges_from_the_fermi_level": {"−1.5 to 0 eV": 0.54, "−0.3 to 0 eV": 0.62, "0 to 0.3 eV": 0.56, "0 to 1.5 eV": 0.74}, "shares_at_the_fermi_level_percent": {"Ba 5d": 42, "In 5p": 35, "Cu 3d": 6, "In 5s": 1, "the rest": 16}, "states_at_the_fermi_level_per_eV_per_atom_of_its_element": {"Ba 5d": 0.69, "Cu 3d": 0.092, "In 5s": 0.037, "In 5p": 1.13}}, "ground_state": {"method": "r²SCAN", "program": "our DFT code", "energy_above_hull_meV_per_atom": 91, "magnetic_order": "none"}, "notes_on_the_results": {"notes": ["Within 1.5 eV of the Fermi level the density of states, per eV and atom and averaged over about 0.1 eV, is highest (1.07) at +1.20 eV. Within 1.5 eV of the Fermi level it is lowest (0.32) at the lower end of that range."]}, "run_times": {"this_property": ["Our DFT code, r²SCAN single point with density of states, 2 runs (10 atoms, 245 k-points, 1,152-point k-mesh for the density of states): 52 to 74 s each on 16 vCPUs (Intel Xeon).", "Of these, the runs added for the analysis of the shells (methods run: r²SCAN) used 20 vCPU-minutes.", "Of these, the runs added for the analysis of the Fermi level (methods run: r²SCAN) used 14 vCPU-minutes.", "A calculation may also rest on runs that weren't added for it."]}}